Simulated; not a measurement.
{"film": "CuAl2", "face": "θ-CuAl₂(101)", "precursor": "Cu(P(CH3)3)Cp", "co_reactants": ["Al(CH3)3", "H2"], "abbreviations": {"CpH": "cyclopentadiene, C5H6", "Cp": "cyclopentadienyl, C5H5"}, "about": "A calculated cycle of thermal atomic layer deposition (ALD), in growth on one face of the film itself, so it says nothing of nucleation on another material. Its values are calculated, and use a measurement only where they say so. The precursor and the process may never have been tried, and volatility wasn't calculated. * marks an adsorbed species, (g) a gas and (s) a solid. Formulas show which atoms are joined, and no multiple bonds.", "caveat": "In rev-vdW-DF2's tests of this slab with Cl, CO and an adatom, a finer k-mesh than the energies' moved an energy of adsorption by up to 0.03 eV (2.5%), a wider cell (where the site was the same) by 0.01 eV (1.1%), and more held layers by 0.11 eV (10.4%), where the percentages are of those energies' mean size. By rev-vdW-DF2's static energies this ending would take up more Al even at the film's Al-poor limit, so a lone fragment here binds to a face that would probably be partly covered. The film is taken to be this form of the crystal, though it may grow in another, or be amorphous.", "series": ["Thermal ALD on θ-CuAl₂(101) with Al(CH3)3 and then H2, in which the metal's precursor changes", "Thermal ALD on θ-CuAl₂(101) from Cu(P(CH3)3)Cp, in which the co-reactant changes", "Thermal ALD from Cu(P(CH3)3)Cp and Al(CH3)3 and then H2, in which the film or its face changes"], "conditions": "Cu(P(CH3)3)Cp at 10 Pa for 2 s, then Al(CH3)3 at 100 Pa for 10 s, then H2 at 100 Pa for 10 s, each followed by 5 s in vacuum. Single Al(CH3)3 units are in equilibrium with larger molecules, which are taken to land as such units with no barrier.", "method": {"slab": "The slab was cut from the crystal at rev-vdW-DF2's lattice (a = 6.044, c = 4.870 Å), and is 6.3 Å thick, with its lowest 42% of atoms held and Al and Cu outermost. In rev-vdW-DF2 its surface energy is 20% above that of the lowest face that was tried, (001), at chemical potentials midway between those of the film's equilibria with its two neighbouring solids.", "dft": "Plane-wave PAW DFT in our DFT code. Each adsorbed fragment and each step was calculated alone on a slab about 11 to 14 Å wide. Learned potentials proposed poses and paths, and rev-vdW-DF2 gave the structures and the adsorbates' harmonic vibrations. r²SCAN+rVV10, optB88-vdW and RPBE are single points on those. optB88-vdW is close kin to rev-vdW-DF2, so their agreement shows little. RPBE has no dispersion, and can leave a molecule unbound on those structures, which acts as a false barrier to its landing, so its kinetics means little for bulky precursors.", "network": "The steps were listed by rule: the loss of each ligand, the scissions of small fragments, chosen transfers of H and of ligands, and the ways to volatile products. A step outside that list may be faster. A metal complex or silane that any of our cycles doses is taken only in the pose in which it lands, even where a step makes it on the face. Some have a form that is lower by 0.2 to about 2 eV, so such a step can be far too slow. A larger ligand breaks down only by the one or two routes that a rough search with the learned potential PET-MAD found easiest, and takes H in one order. That choice matters: for one Ru precursor, adding other cycles' carbon fragments cut the growth 7 to 600 times, and the precursor's own deposition thousands of times. The co-reactant by itself runs on all this cycle's steps, which depend on the precursor's ligands, so its own deposit, and whether growth counts as self-limited, can differ greatly between cycles on one face.", "rates": "Harmonic transition-state theory, on the adsorbates' own modes less a saddle's lowest, with those under 50 cm⁻¹ raised to that, and ideal gases with their full entropy. There's no tunnelling, and equivalent paths count once. Diffusion and a molecule's landing in its adsorbed state are assumed to have no barrier. An atom joins or leaves a solid, with no barrier, as a bare adatom. On a flat face a lone one usually lies well above the solid, so the last ligand may leave more easily at a real step or island. A metal atom can also do so with one of the face's O, as at a kink, and in a further run with one halogen. Either can give etching, which may or may not be real. Where DFT's layers of a compound film's own elements, or of Al or Zn, gather into islands, atoms also pass straight between those and the solids, which can speed etching as well as growth, though a step's values are a lone adatom's. Other atoms first have to leave theirs.", "simulation": "Our own mean-field rate equations, with 15 sites a nm² and nothing fitted to measurements, ran from the clean face for up to 100 cycles. Residues can go on building up for thousands, so even a growth that isn't marked as still changing may later fall, or stop. By-products never return, one with a metal, Si or B but no C or H leaves no faster than its vapour pressure in that functional allows (where it isn't also a reactant, and the calculated solids and 100 Pa of O2 can make it up; RPBE's is often many powers of ten above the others', and can give false etching), and the face keeps its structure. In a cycle, residues stay on top and block the face, and a solid that their chemical potentials favour is only noted. The precursor was also run by itself, on the steps that all its cycles on this face share, and once more with its metal's carbides, nitrides, oxides and phosphides free to grow and one atomic layer of the film within reach. Any carbon of its own can also become graphite, with no barrier, in a third such run, and in no other. In those three its own O, and its N except on a nitride, are crowded as its other fragments are. No other solid has a surface of its own, so the model can miss the growth of an oxide that ends a real window. The cycles ended sooner only where they repeated exactly, or were very slow to integrate. Any others are marked as still changing if their deposit varied by over 5% plus 0.005 atoms a nm² in the last 30, unless they swing. A swing's mean can depend on the time steps. The metal and each calculated compound of the film's two elements can grow, with no barrier to nucleation or to mixing, though a bare metal atom reaches a compound only through its pure solid, and one atomic layer of the earlier film can react in each cycle, or in the whole of a reactant's run by itself. Many windows rest on that depth. Bare foreign adatoms that are under 1e-20 a site name no solid, unless the face also holds islands of them, or bare carbon chains.", "crowding": "A fragment's binding weakens as in DFT's layers of it, or of one with the same two or more atoms other than H, and steeply beyond the densest, which a small cell can make too sharp for a large ligand. Any other, and NH3, is raised by the layer's spreading pressure times its van der Waals footprint, and if it's volatile by at most its binding. Any attraction in DFT's layers is left out, unless single atoms gather into islands. A gas with a calculated vapour pressure counts as volatile above 1e-4 Pa, a sharp switch that can itself start or stop the growth. Only this cycle's own layers lend their curves, so another cycle on this face may crowd the same fragment differently. A molecule that may lie on top of the layer takes almost no room, so one that evaporates slowly can pile up past a layer. A metal complex's saddle is raised as its reactants are, and any other by the mean of its two sides. There are no hydrogen bonds between unlike species, so NH3 and H2O are hindered too much. In 5678 of our rev-vdW-DF2 calculations of a fragment or a saddle in a layer of another, made after this rule was chosen, the mean rise was 0.52 eV, and 0.80 eV by this rule, whose mean error was 0.50 eV (77% of the rises' mean size). 40% of those layers were of O, CO, Cl or F, and 75% on pure metals. A full layer can jam, since a step's products need their whole size in it, which can give a false lack of growth. Growth can be very sensitive to those sizes: making one residue 7% smaller cut one cycle's a hundredfold, and giving fragments that differ only in H their own sizes, in place of one, moved some onsets by over 200 K, in several functionals alike. The model also assumes that H crowds only H, that bare metal atoms crowd only each other, that a co-reactant's own O, N, halogen, Si, B, Al or Zn species crowd only each other (but for O beside a halide or oxide precursor), and that all the rest crowd each other. In DFT's layers those groups do crowd each other. The assumption stands in for a real layer's defects and for reactions on top of it, so the groups' amounts can add up to more than a real face holds. One further run has a single group. Where a layer was calculated in two cells, and its lone fragment binds more strongly in the wider one than in the narrower, that gain is left out, as is any smaller repulsion."}, "checks_against_measurements": ["This model missed our pass mark against published processes (70% of each outcome right, and temperatures within 50 K, better than guessing their median and 75% in order). So did an earlier version, whose cases guided its changes. It ran at its own doses, on flat faces, and is fitted to no case, but wasn't built blind to any. Growth counted, self-limited or not, at any temperature that the paper tried, unless one foreign solid stayed favoured. The figures are rev-vdW-DF2's. Its new cases are too few for a pass. Of 6 processes that grew the metal, it grew it in 3, but all of those are just old cases with one more dose. In 6 that grew an oxide or a nitride, it grew no metal, but nothing else either. For 7 precursors, its temperatures of decomposition were a mean 219 K from the published ones (42% of the absolute temperature; +162 K with its sign), or 120 K (23%; +40 K) if their carbon can become graphite, against 85 K for guessing their median. Many of the published ones are only upper bounds, and one is disputed. On the old cases, which are no test of the changes, it grew the metal in 19 of the 24 that did (RPBE in 4, and rev-vdW-DF2 in 2 if every adsorbate crowds every other), and wrongly in 3 of the 11 that didn't. It was off by 78 K (16%; +58 K) in 18 lowest reported temperatures of growth, against 47 K for guessing, and by 267 K (50%; +255 K) in 8 of decomposition, or 126 K (24%; +37 K) with graphite, against 86 K. Temperatures outside 50 to 650 °C count as those ends, and without graphite 9 of the 15 precursors didn't decompose below 650 °C. Most of the processes that grew the metal burn the ligands of Ru, Rh or Ir, and none confirms the model's growth from a chloride, or of a silicide or an aluminide.", "The model also missed our pass mark on published processes for Co, Cu, Ni, Pt, W and four nitrides, with no silicide or aluminide among them. They were listed beforehand, but the model was then changed after runs on closely related cycles, and a few weren't calculated. In rev-vdW-DF2 it grew the metal in 13 of 15 that did (7 if every adsorbate crowds every other, and 4 in RPBE), though two of those were only a Cu precursor's own decomposition. The count stayed at 13 until more of nitrogen's steps were added, which made it 14, but that came after these results had been seen, so the gain is no test. It grew the metal in just 2 of 12 more that had been set aside as poorer tests. It grew a conducting nitride in 2 of 10 that did, and only from 450 °C. Of 28 that gave an oxide, another nitride or nothing, it wrongly grew the conductor in 11 (4 with that crowding), and nothing in 14. With O₂ or O₃ as the only co-reactant, all 12 processes of Co, Cu, Ni and W really gave oxides, but it gave the metal in 7. It was off by a mean 122 K (23% of the absolute temperature; +89 K with its sign) in 11 lowest reported temperatures of growth, most of all on the nitrides, against 79 K for guessing their median. In 11 temperatures of decomposition, many only bounds and none on Cu or Ni, it was off by 264 K (51%; +264 K), or 135 K (26%; +84 K) with graphite, against 66 K. Those figures count as 650 °C the 2 that didn't grow below that, and the 7 that didn't decompose (1 with graphite).", "Against the tabulated enthalpies of 26 whole reactions of 12 precursors (halides, carbonyls and RuO₄), for each molecule of precursor, the mean absolute error was 1.57 eV (47% of the mean size) in rev-vdW-DF2, 1.59 (47%) in r²SCAN+rVV10, 1.94 (57%) in optB88-vdW and 1.76 (52%) in RPBE. Every one was too far uphill in every method, so the methods' spread doesn't show this error. VASP repeated three of them in all but RPBE, and was a further 0.05 to 0.36 eV uphill (2% to 13% of the error). In rev-vdW-DF2, 93 differences between them of over 0.3 eV (5.1 on average) were 15% off, and 95% had the right sign. So rev-vdW-DF2 missed our pass mark (0.5 eV and 15%). For 3 that burn two precursors' ligands, the mean absolute error was 5.53 eV (8.9% of the mean size) in rev-vdW-DF2, 4.46 (7.1%) in r²SCAN+rVV10, 5.67 (9.1%) in optB88-vdW and 4.88 (7.8%) in RPBE. So rev-vdW-DF2 missed our pass mark (the same).", "Against 15 barriers of small molecules on Ru, Rh, Ir and NiAl, derived from measurements (three are those of functionals that match molecular beams, one of them RPBE), the mean absolute error was 0.41 eV (46% of the mean size) in rev-vdW-DF2, 0.50 (55%) in r²SCAN+rVV10, 0.35 (39%) in optB88-vdW and 0.16 (18%) in RPBE. On average rev-vdW-DF2 put the 7 from the gas 0.56 eV (77%) too low, the 5 splittings on the surface 0.29 eV (31%) too low and the 3 recombinations 0.28 eV (22%) too high. In rev-vdW-DF2, 29 differences between them of over 0.2 eV (0.87 on average) were 58% off, and 86% had the right sign. So rev-vdW-DF2 missed our pass mark (0.2 eV and 25%, with differences under 50% off and 85% right in sign). RPBE met it. Trends between faces are barely tested. No measured case had a halogen, a precursor or a large ligand, or was on Mo or a silicide.", "Against 9 binding energies of H, O and small molecules on Ru, Rh and Ir, derived from measurements, the mean absolute error was 0.33 eV (29% of the mean size) in rev-vdW-DF2, 0.49 (43%) in r²SCAN+rVV10, 0.33 (29%) in optB88-vdW and 0.29 (25%) in RPBE. In rev-vdW-DF2, all of them were too strong. RPBE's error is mostly that of NH₃ and two alkanes, which it binds too weakly or not at all. In rev-vdW-DF2, 7 differences between them of over 0.2 eV (0.61 on average) were 25% off, and 100% had the right sign. So rev-vdW-DF2 missed our pass mark (0.2 eV and 25%, with differences under 50% off and 85% right in sign). Trends between faces are barely tested. No measured case had a halogen, a precursor or a large ligand, or was on Mo or a compound."], "this_network": {"fragments": 70, "steps": {"with a saddle": 89, "with no saddle on their lowest proposed path": 2, "with an estimated top": 1}, "layers": 13}, "how_steps_are_given": "Each functional's list is the reaction energy and the barrier (electronic, in eV), and log10 of the rate constant per second at 200, 300 and 400 °C. All are for the bare face, and count from reactants that lie apart, so crowding changes them. A rate is the constant times each reactant's coverage, and a landing's is for one site at its dose's pressure. The bonds and the prefactor are rev-vdW-DF2's, and the prefactor goes with the electronic barrier at 300 °C. The lists of fastest steps rank only scissions, chosen transfers and desorption, and not additions or most other reverse steps, which may be faster.", "cycle": {"simulation": "rev-vdW-DF2's at 250 °C", "outcome": "self-limited growth, off the film's composition; a dose converts or removes nearly all of the main solid within reach, so the amounts may depend on that assumed depth", "its last cycle's balance for each Cu atom, to two figures, without traces but with side reactions, which an endless supply of gas can make huge": "Cu(P(CH3)3)Cp(g) + 3.3 Al(CH3)3(g) → 0.11 Cu9Al4(s) + 0.23 Al(CH3)2Cp(g) + 0.31 AlCp(g) + 2.3 AlH(CH3)2(g) + 0.47 CpH(g) + P(CH3)3(g) + 2.4 C2H4(g) + H2(g)", "route": "One closed route along that cycle's net flows, for one unit of Cu9Al4. Others run beside it, so its net reaction needn't be the balance. On balance this route takes up no H2.", "net": {"reaction": "9 Cu(P(CH3)3)Cp(g) + 7 Al(CH3)3(g) → Cu9Al4(s) + 3 Al(CH3)2Cp(g) + 6 CpH(g) + 9 P(CH3)3(g) + 15/2 C2H4(g) + 9/2 H2(g)", "electronic energy, and free energy at 200, 300 and 400 °C with each gas at 1 bar, in eV": {"rev-vdW-DF2": [0.78, -7.5, -8.98, -10.42], "r²SCAN+rVV10": [1.92, -6.36, -7.84, -9.28], "optB88-vdW": [1.12, -7.16, -8.64, -10.08], "RPBE": [1.36, -6.92, -8.4, -9.84]}, "agreement": "The functionals agree on the sign at 300 °C, where they differ by up to 1.14 eV, or 13% of its mean size.", "by_other_methods": {"about": "Enthalpy at 298 K, partly from measurement. The gases and the solid's free atoms are in each method, in Gaussians, with rev-vdW-DF2's vibrations. The atoms condense by their elements' measured enthalpies of sublimation (CRC Handbook, 2000), and a compound forms from its elements in rev-vdW-DF2. It has no spin–orbit coupling, whose lowering of a heavy atom would put deposition further downhill. No rate or simulation uses it. Against the tabulated enthalpies of 12 reductions of gaseous halides and oxides by H₂, the mean absolute error was 0.46 eV (20% of the mean size) in ωB97M-V, 0.55 (23%) in ωB97M(2) and 0.35 (15%) in CCSD(T). So ωB97M-V missed our pass mark (0.5 eV and 15%). On the 26 reactions by which the slabs' methods were checked, the mean absolute error was 0.72 eV (21% of the mean size) in ωB97M-V, 0.85 (25%) in ωB97M(2) and 0.32 (9.4%) in CCSD(T). On the 3 that burn ligands, the mean absolute error was 1.68 eV (2.7% of the mean size) in ωB97M-V, 1.68 (2.7%) in ωB97M(2) and 0.32 (2.1%) in CCSD(T) (on the 1 that gave a value). No scored case had Rh or Ir.", "enthalpy_at_25_°C_eV": {"CCSD(T)": 5.83, "ωB97M-V": 2.06, "ωB97M(2)": 6.66}}}, "doses": [{"dose": "Cu(P(CH3)3)Cp", "sum": "9 Cu(P(CH3)3)Cp(g) → 9 Cu(s) + 6 CpH(g) + 9 P(CH3)3(g) + 3 cyclo[CCCHCHCH]*", "steps": [{"step": "Cu(P(CH3)3)Cp(g) → Cu(P(CH3)3)(Cp)*", "times": "9", "rev-vdW-DF2": [-1.72, 0.0, 3.8, 3.7, 3.7], "r²SCAN+rVV10": [-1.92, 0.0, 3.8, 3.7, 3.7], "optB88-vdW": [-1.87, 0.0, 3.8, 3.7, 3.7], "RPBE": [-0.32, 0.0, 1.7, 1.3, 1.1]}, {"step": "Cu(P(CH3)3)(Cp)* → Cu(P(CH3)3)* + (Cp)*", "times": "9", "rev-vdW-DF2": [-0.94, 0.06, 11.7, 11.8, 11.9], "r²SCAN+rVV10": [-1.16, 0.03, 12.0, 12.1, 12.2], "optB88-vdW": [-0.83, 0.06, 11.7, 11.8, 11.9], "RPBE": [-0.85, 0.1, 11.3, 11.5, 11.6], "bonds_at_the_saddle": "Cu–C 2.54 Å", "log10_prefactor": 12.4}, {"step": "Cu(P(CH3)3)* → Cu* + P(CH3)3*", "times": "9", "rev-vdW-DF2": [0.28, 0.69, 5.2, 6.5, 7.3], "r²SCAN+rVV10": [0.28, 4.6, 6.0, 7.0], "optB88-vdW": [0.3, 0.7, 5.1, 6.4, 7.3], "RPBE": [0.29, 0.77, 4.3, 5.7, 6.7], "bonds_at_the_saddle": "Cu–P 2.63 Å", "log10_prefactor": 12.5}, {"step": "(Cp)* → cyclo[CCHCHCHCH]* + H*", "times": "3", "rev-vdW-DF2": [0.3, 1.46, -0.9, 1.5, 3.3], "r²SCAN+rVV10": [0.29, 1.49, -1.3, 1.2, 3.0], "optB88-vdW": [0.26, 1.5, -1.4, 1.2, 3.0], "RPBE": [0.31, 1.38, -0.1, 2.2, 3.8], "bonds_at_the_saddle": "C–H 1.80 Å", "log10_prefactor": 14.4}, {"step": "cyclo[CCHCHCHCH]* → cyclo[CCCHCHCH]* + H*", "times": "3", "rev-vdW-DF2": [0.25, 1.39, 0.0, 2.3, 4.0], "r²SCAN+rVV10": [0.05, 1.38, 0.2, 2.4, 4.0], "optB88-vdW": [0.28, 1.4, -0.1, 2.2, 3.8], "RPBE": [0.34, 1.38, 0.1, 2.4, 4.0], "bonds_at_the_saddle": "C–H 1.67 Å", "log10_prefactor": 14.6}, {"step": "(Cp)* + H* → CpH*", "times": "6", "rev-vdW-DF2": [0.37, 0.92, 3.8, 5.4, 6.6], "r²SCAN+rVV10": [0.47, 1.13, 1.6, 3.6, 5.1], "optB88-vdW": [0.37, 0.94, 3.6, 5.3, 6.5], "RPBE": [0.43, 0.79, 5.2, 6.7, 7.7], "bonds_at_the_saddle": "C–H 1.49 Å", "log10_prefactor": 13.6}, {"step": "CpH* → CpH(g)", "times": "6", "rev-vdW-DF2": [0.69, 0.69, 11.2, 12.3, 13.1], "r²SCAN+rVV10": [0.94, 0.94, 8.5, 10.1, 11.2], "optB88-vdW": [0.69, 0.69, 11.2, 12.3, 13.1], "RPBE": [-0.35, 0.0, 13.0, 13.1, 13.1], "log10_prefactor": 18.4}, {"step": "P(CH3)3* → P(CH3)3(g)", "times": "9", "rev-vdW-DF2": [1.22, 1.22, 4.3, 6.4, 7.8], "r²SCAN+rVV10": [1.46, 1.46, 1.7, 4.3, 6.0], "optB88-vdW": [1.22, 1.22, 4.4, 6.4, 7.8], "RPBE": [0.47, 0.47, 12.4, 13.0, 13.1], "log10_prefactor": 17.1}, {"step": "Cu* → Cu(s)", "times": "9", "reaction_energy_eV": {"rev-vdW-DF2": 0.0, "r²SCAN+rVV10": 0.02, "optB88-vdW": -0.02, "RPBE": 0.13}}]}, {"dose": "Al(CH3)3", "sum": "9 Cu(s) + 7 Al(CH3)3(g) + 3 cyclo[CCCHCHCH]* → Cu9Al4(s) + 3 Al(CH3)2Cp(g) + 15/2 C2H4(g) + 9/2 H2(g)", "steps": [{"step": "Al(CH3)3(g) → Al(CH3)3*", "times": "7", "rev-vdW-DF2": [-0.87, 0.0, 5.0, 4.9, 4.9], "r²SCAN+rVV10": [-1.08, 0.0, 5.0, 4.9, 4.9], "optB88-vdW": [-0.9, 0.0, 5.0, 4.9, 4.9], "RPBE": [-0.03, 0.0, 0.4, 0.5, 0.7]}, {"step": "Al(CH3)3* → Al(CH3)2* + CH3*, with no saddle by assumption", "times": "7", "note": "Many starts of Al(CH3)3* fell apart as they relaxed on the learned potential PET-MAD, so the simulation lets it split and rejoin with no saddle, beside any path that has one. DFT didn't test that.", "reaction_energy_eV": {"rev-vdW-DF2": -0.31, "r²SCAN+rVV10": -0.38, "optB88-vdW": -0.32, "RPBE": -0.43}}, {"step": "Al(CH3)2* → Al(CH3)* + CH3*", "times": "4", "rev-vdW-DF2": [-0.08, 0.5, 6.3, 7.2, 7.9], "r²SCAN+rVV10": [-0.24, 0.32, 8.2, 8.8, 9.2], "optB88-vdW": [0.03, 0.57, 5.5, 6.6, 7.3], "RPBE": [-0.09, 0.63, 5.0, 6.1, 6.9], "bonds_at_the_saddle": "Al–C 2.56 Å", "log10_prefactor": 11.6}, {"step": "Al(CH3)* → Al* + CH3*", "times": "4", "rev-vdW-DF2": [0.08, 0.76, 3.6, 5.0, 6.0], "r²SCAN+rVV10": [-0.01, 0.9, 2.2, 3.8, 5.0], "optB88-vdW": [0.08, 0.76, 3.7, 5.0, 6.0], "RPBE": [0.22, 0.94, 1.7, 3.4, 4.6], "bonds_at_the_saddle": "Al–C 2.40 Å", "log10_prefactor": 11.7}, {"step": "CH3* → CH2* + H*", "times": "15", "rev-vdW-DF2": [0.57, 1.35, -0.9, 1.4, 3.0], "r²SCAN+rVV10": [0.5, 1.33, -0.6, 1.6, 3.2], "optB88-vdW": [0.6, 1.42, -1.6, 0.8, 2.5], "RPBE": [0.72, 1.47, -2.1, 0.4, 2.2], "bonds_at_the_saddle": "C–H 1.92 Å", "log10_prefactor": 13.3}, {"step": "cyclo[CCCHCHCH]* + H* → cyclo[CCHCHCHCH]*", "times": "3", "rev-vdW-DF2": [-0.25, 1.14, 1.7, 3.8, 5.3], "r²SCAN+rVV10": [-0.05, 1.33, -0.3, 2.1, 3.8], "optB88-vdW": [-0.28, 1.13, 3.9, 5.3], "RPBE": [-0.34, 1.04, 2.7, 4.6, 6.0], "bonds_at_the_saddle": "C–H 1.67 Å", "log10_prefactor": 13.8}, {"step": "cyclo[CCHCHCHCH]* + H* → (Cp)*", "times": "3", "rev-vdW-DF2": [-0.3, 1.15, 1.5, 3.7, 5.2], "r²SCAN+rVV10": [-0.29, 1.2, 1.0, 3.3, 4.8], "optB88-vdW": [-0.26, 1.24, 0.6, 2.9, 4.6], "RPBE": [-0.31, 1.07, 2.4, 4.4, 5.8], "bonds_at_the_saddle": "C–H 1.80 Å", "log10_prefactor": 13.8}, {"step": "Al(CH3)2* + (Cp)* → Al(CH3)2(Cp)*", "times": "3", "rev-vdW-DF2": [0.06, 0.43, 7.4, 8.2, 8.7], "r²SCAN+rVV10": [0.12, 0.46, 7.0, 7.9, 8.5], "optB88-vdW": [0.02, 0.39, 7.7, 8.5, 9.0], "RPBE": [0.13, 0.44, 7.3, 8.1, 8.6], "bonds_at_the_saddle": "Al–C 2.88 Å", "log10_prefactor": 11.9}, {"step": "Al(CH3)2(Cp)* → Al(CH3)2Cp(g)", "times": "3", "rev-vdW-DF2": [1.23, 1.23, 5.2, 7.4, 8.9], "r²SCAN+rVV10": [1.45, 1.45, 2.9, 5.4, 7.2], "optB88-vdW": [1.3, 1.3, 4.5, 6.8, 8.3], "RPBE": [0.04, 0.04, 13.0, 13.1, 13.1], "log10_prefactor": 18.2}, {"step": "2 CH2* → C2H4*", "times": "15/2", "rev-vdW-DF2": [-0.33, 0.53, 6.7, 7.7, 8.5], "r²SCAN+rVV10": [-0.13, 0.47, 7.4, 8.3, 9.0], "optB88-vdW": [-0.36, 0.57, 6.3, 7.4, 8.2], "RPBE": [-0.41, 0.47, 7.4, 8.3, 9.0], "bonds_at_the_saddle": "C–C 2.29 Å", "log10_prefactor": 12.4}, {"step": "C2H4* → C2H4(g)", "times": "15/2", "rev-vdW-DF2": [0.51, 0.51, 11.4, 12.2, 12.8], "r²SCAN+rVV10": [0.61, 0.61, 10.3, 11.4, 12.1], "optB88-vdW": [0.55, 0.55, 10.9, 11.8, 12.5], "RPBE": [-0.09, 0.0, 13.0, 13.1, 13.1], "log10_prefactor": 16.7}, {"step": "9/4 Cu(s) + Al* → 1/4 Cu9Al4(s)", "times": "4", "reaction_energy_eV": {"rev-vdW-DF2": -0.71, "r²SCAN+rVV10": -0.7, "optB88-vdW": -0.69, "RPBE": -0.72}}, {"step": "2 H* → H2*", "times": "9/2", "rev-vdW-DF2": [0.45, 1.13, 3.9, 5.4], "r²SCAN+rVV10": [0.78, 1.2, 1.1, 3.3, 4.8], "optB88-vdW": [0.41, 1.2, 1.1, 3.3, 4.9], "RPBE": [0.34, 1.17, 1.5, 3.6, 5.1], "bonds_at_the_saddle": "H–H 1.23 Å", "log10_prefactor": 13.9}, {"step": "H2* → H2(g)", "times": "9/2", "rev-vdW-DF2": [0.04, 0.04, 11.5, 11.4, 11.4], "r²SCAN+rVV10": [0.04, 0.04, 11.6, 11.5, 11.4], "optB88-vdW": [0.06, 0.06, 11.4, 11.3, 11.3], "RPBE": [-0.01, 0.0, 12.1, 11.9, 11.7], "log10_prefactor": 11.8}]}]}, "competing_reactions": {"fastest_steps_of_each_reactant_and_ligand": {"Cu(P(CH3)3)(Cp)*": [{"step": "Cu(P(CH3)3)(Cp)* → Cu(P(CH3)3)* + (Cp)*", "values": "as above"}, {"step": "Cu(P(CH3)3)(Cp)* → Cu(Cp)* + P(CH3)3*", "rev-vdW-DF2": [-0.75, 0.57, 7.0, 8.0, 8.7], "r²SCAN+rVV10": [-1.02, 0.66, 6.0, 7.2, 8.0], "optB88-vdW": [-0.61, 0.57, 7.0, 8.0, 8.8], "RPBE": [-0.57, 0.56, 7.0, 8.1, 8.8], "bonds_at_the_saddle": "Cu–P 2.92 Å", "log10_prefactor": 13.0}, {"step": "Cu(P(CH3)3)(Cp)* + H* → Cu(P(CH3)3)* + CpH*", "note": "Its top isn't a converged saddle, but is held where a learned potential's was.", "rev-vdW-DF2": [-0.58, 5.0, 6.4, 7.3], "r²SCAN+rVV10": [-0.69, 0.81, 4.4, 5.8, 6.9], "optB88-vdW": [-0.46, 0.73, 5.1, 6.5, 7.4], "RPBE": [-0.42, 0.69, 5.6, 6.9, 7.8], "log10_prefactor": 12.9}, {"step": "Cu(P(CH3)3)(Cp)* → Cu(P(CH3)3)Cp(g)", "rev-vdW-DF2": [1.72, 1.72, 0.1, 3.1, 5.2], "r²SCAN+rVV10": [1.92, 1.92, -2.0, 1.4, 3.8], "optB88-vdW": [1.87, 1.87, -1.5, 4.1], "RPBE": [0.32, 0.32, 13.0, 13.1, 13.1], "log10_prefactor": 18.3}], "Al(CH3)3*": [{"step": "Al(CH3)3* → Al(CH3)2* + CH3*", "rev-vdW-DF2": [-0.31, 0.02, 12.6, 12.6, 12.7], "r²SCAN+rVV10": [-0.38, 0.01, 12.7, 12.7, 12.7], "optB88-vdW": [-0.32, 0.01, 12.7, 12.7, 12.7], "RPBE": [-0.43, 0.01, 12.7, 12.7, 12.7], "bonds_at_the_saddle": "Al–C 2.79 Å", "log10_prefactor": 12.8}, {"step": "Al(CH3)3* → Al(CH3)3(g)", "rev-vdW-DF2": [0.87, 0.87, 8.7, 10.1, 11.1], "r²SCAN+rVV10": [1.08, 1.08, 6.4, 8.3, 9.5], "optB88-vdW": [0.9, 0.9, 8.4, 9.9, 10.9], "RPBE": [0.03, 0.03, 13.0, 13.1, 13.1], "log10_prefactor": 17.8}], "H2*": [{"step": "H2* → H2(g)", "values": "as above"}, {"step": "H2* → 2 H*", "rev-vdW-DF2": [-0.45, 0.68, 3.5, 4.6, 5.3], "r²SCAN+rVV10": [-0.78, 0.42, 6.2, 6.8, 7.3], "optB88-vdW": [-0.41, 0.79, 2.3, 3.6, 4.5], "RPBE": [-0.34, 0.83, 2.0, 3.3, 4.3], "bonds_at_the_saddle": "H–H 1.23 Å", "log10_prefactor": 10.6}], "P(CH3)3*": [{"step": "P(CH3)3* → P(CH3)3(g)", "values": "as above"}, {"step": "P(CH3)3* → P(CH3)2* + CH3*", "rev-vdW-DF2": [-0.06, -6.0, -2.7, -0.4], "r²SCAN+rVV10": [-0.16, 1.9, -7.0, -3.6, -1.1], "optB88-vdW": [-0.1, 1.81, -6.0, -2.7, -0.4], "RPBE": [-0.01, 2.01, -8.1, -4.5, -1.9], "bonds_at_the_saddle": "P–C 2.46 Å", "log10_prefactor": 13.2}], "(Cp)*": [{"step": "(Cp)* → cyclo[CCHCHCHCH]* + H*", "values": "as above"}], "CH3*": [{"step": "CH3* → CH2* + H*", "values": "as above"}, {"step": "CH3* → CH3(g)", "rev-vdW-DF2": [2.19, 2.19, -6.5, -2.7, 0.0], "r²SCAN+rVV10": [2.18, 2.18, -6.4, -2.6, 0.1], "optB88-vdW": [2.18, 2.18, -6.4, -2.6, 0.0], "RPBE": [1.79, 1.79, -2.3, 0.8, 2.9], "log10_prefactor": 16.6}]}, "the_precursor_alone": {"about": "One dose and purge of the precursor on the clean face at 400 °C, in rev-vdW-DF2's simulation.", "gases_given_off_less_taken_up_per_nm2": {"Cu(P(CH3)3)Cp(g)": -23, "P(CH3)3(g)": 23, "AlCp(g)": 10, "CpH(g)": 8.5, "H2(g)": 0.024}, "left_on_each_nm2": {"Cu*": 6.5, "cyclo[CCCHCHCH]*": 4.2, "C*": 0.089}, "one_of_its_routes": "Cu(P(CH3)3)Cp(g) → Cu(s) + 2/3 CpH(g) + P(CH3)3(g) + 1/3 cyclo[CCCHCHCH]*", "steps": [{"step": "Cu(P(CH3)3)Cp(g) → Cu(P(CH3)3)(Cp)*", "values": "as above"}, {"step": "Cu(P(CH3)3)(Cp)* → Cu(P(CH3)3)* + (Cp)*", "values": "as above"}, {"step": "Cu(P(CH3)3)* → Cu* + P(CH3)3*", "values": "as above"}, {"step": "(Cp)* → cyclo[CCHCHCHCH]* + H*", "times": "1/3", "values": "as above"}, {"step": "cyclo[CCHCHCHCH]* → cyclo[CCCHCHCH]* + H*", "times": "1/3", "values": "as above"}, {"step": "(Cp)* + H* → CpH*", "times": "2/3", "values": "as above"}, {"step": "CpH* → CpH(g)", "times": "2/3", "values": "as above"}, {"step": "P(CH3)3* → P(CH3)3(g)", "values": "as above"}, {"step": "Cu* → Cu(s)", "values": "as above"}]}, "by_thermodynamics": {"about": "Each reactant's most favourable overall reaction by itself or with the film, whatever its rate, among the calculated solids and this network's gases, by rev-vdW-DF2's free energy at 300 °C.", "Cu(P(CH3)3)Cp": {"reaction": "38/3 CuAl2(s) + Cu(P(CH3)3)Cp(g) → 8/3 Al4C3(s) + 41/3 CuAl(s) + AlP(s) + 7 H2(g)", "electronic energy, and free energy at 200, 300 and 400 °C with each gas at 1 bar, in eV": {"rev-vdW-DF2": [-4.44, -8.19, -8.65, -9.12], "r²SCAN+rVV10": [-5.61, -9.37, -9.83, -10.3], "optB88-vdW": [-6.18, -9.93, -10.39, -10.86], "RPBE": [-0.82, -4.57, -5.03, -5.5]}, "agreement": "The functionals agree on the sign at 300 °C, where they differ by up to 5.36 eV, or 63% of its mean size."}, "Al(CH3)3": {"reaction": "3 CuAl2(s) + Al(CH3)3(g) → Al4C3(s) + 3 CuAl(s) + 9/2 H2(g)", "electronic energy, and free energy at 200, 300 and 400 °C with each gas at 1 bar, in eV": {"rev-vdW-DF2": [-0.13, -2.18, -2.44, -2.7], "r²SCAN+rVV10": [-0.29, -2.34, -2.6, -2.87], "optB88-vdW": [-0.52, -2.57, -2.83, -3.1], "RPBE": [1.31, -1.0, -1.27]}}, "H2": "none"}, "decomposition_in_the_gas": {"method": "Single points in Gaussian bases in our DFT code, on PBE0-D3(BJ) structures, for the single steps that a search with the learned potential OrbMol-v2 found likeliest. Saddles have transition-state theory's rates, and bonds that break without one a ceiling, from rejoining at every collision. The rates are for 10 Pa of the vapour in 100 Pa of N2, and are forward ones alone, so less is lost where the products rejoin. Surfaces, chains and routes of several steps aren't counted, and can be far faster. Against 5 measured rates of silanes' and aluminium alkyls' eliminations at high pressure, the rates were off by a mean factor of 18.1 in ωB97M-V, 19.8 in PBE0-D3(BJ) and 86.0 in r²SCAN-D4. As free-energy barriers, in ωB97M-V, 8 differences between them of over 0.2 eV (0.68 on average) were 29% off, and 100% had the right sign. So ωB97M-V missed our pass mark (tenfold, with differences under 50% off and 85% right in sign). No transition metal's rate was checked, nor the slowing at low pressure. These rates aren't in the simulation.", "Cu(P(CH3)3)Cp": {"fastest_at_400_°C": "Cu(P(CH3)3)Cp → CuCp + P(CH3)3", "doubts": ["Some of these results are doubtful; see the notes after them."], "log10 of a ceiling on the calculated channels' forward rate per second at 200, 300 and 400 °C": {"ωB97M-V": [-5.2, -1.2, 1.6], "PBE0-D3(BJ)": [-7.0, -2.7, 0.3], "r²SCAN-D4": [-10.7, -5.7, -2.3], "ωB97M(2)": [-9.4, -4.7, -1.4], "CCSD(T)": [-8.1, -3.6, -0.4]}, "notes_on_the_results": {"doubts": ["ωB97M-V's energy of Cu(P(CH3)3)Cp → CuCp + P(CH3)3 is 26 kJ/mol below CCSD(T)'s 240 (both electronic), so the main value is unsure."]}}, "Al(CH3)3": {"fastest_at_400_°C": "Al(CH3)3 → Al(CH3)2 + CH3", "log10 of a ceiling on the calculated channels' forward rate per second at 200, 300 and 400 °C": {"ωB97M-V": [-21.6, -14.8, -9.9], "PBE0-D3(BJ)": [-18.9, -12.6, -8.1], "r²SCAN-D4": [-17.6, -11.4, -7.1], "ωB97M(2)": [-21.1, -14.3, -9.6], "CCSD(T)": [-20.3, -13.7, -9.0]}}, "H2": {"fastest_at_400_°C": "H2 → 2 H", "log10 of a ceiling on the calculated channels' forward rate per second at 200, 300 and 400 °C": {"ωB97M-V": [-39.8, -31.6, -25.8], "PBE0-D3(BJ)": [-38.0, -30.1, -24.5], "r²SCAN-D4": [-39.4, -31.3, -25.6], "ωB97M(2)": [-39.8, -31.6, -25.8], "CCSD(T)": [-40.2, -31.9, -26.1]}}}}, "simulated_growth": {"about": "Simulated every 25 °C. Growth is the metal's atoms a nm² in the last cycle, and counts from 0.15. It's unlimited, as in chemical vapour deposition, if it's over 30 or if a dose of the precursor by itself still deposits over a quarter as much after 200 to 1,900 s of it, on the shared steps, which lack any traps or routes that this cycle's add. That deposit may then still be changing, by tenfold or more. What one reactant deposits otherwise is named at about that share, and etching is a net loss of the metal. Such rates assume an endless supply of gas. Self-limited growth needn't be saturated, since the cycle may clear the residues that stop a reactant by itself. A window is where growth is self-limited, the metal's share of the deposit is within 9 at.% of the film's, the precursor doesn't go on depositing with its residues, and no foreign solid is named. One is named only if it's favoured at the end of every dose (in unlimited growth, of the precursor's), among the elements and the incomplete set of compounds, nearly all binary, that were calculated. The face also has to hold over one atom a nm² of each of its foreign elements, even if only in whole ligands, so a solid may be favoured within a window too. Of several, the one that gains most for each of its atoms is named, though another may be more stable. Where the cycles swing, and no solid passes that test in all of them, one that passes it in over half of them is named. Wherever growth passed those tests as self-limited, up to five cycles were also run with the precursor's dose 100 times as long, and likewise with that of any co-reactant with Al or Zn. The precursor's part of a deposit is its metal, and that co-reactant's is all the rest. Unless that part was then under 4.5 atoms a nm², or under 7.5 times the usual growth, whole runs followed with the dose 10 and 100 times as long, and one that swings gives its mean. A rise from one length to the next is steep if each usual dose's length adds over 0.15 atoms a nm², and over a quarter of the usual growth. Growth doesn't count as self-limited where that part passes 45 atoms a nm² (80 for the precursor on a metal, with a co-reactant of Si or B, or with one of Al or Zn where the precursor alone deposits under 0.15) with or after a steep rise, even if it then levels off. Where the hundredfold dose gave under 45, but over 13.5 and over 22.5 times the usual growth, a dose 1,000 times as long was run too, which counts only if its own rise is steep. All those runs start from the clean face, which a longer dose can poison sooner, so a rise can be missed. The amounts are given up to 400 °C, and not for the further runs. All four functionals put every checked deposition from a halide, a carbonyl or RuO4 too far uphill, by about half of its enthalpy's mean size, so a lack of growth, or etching, may be false even where they agree.", "doubt": "As the precursor lands, a ligand already lets go of much of its hold on the metal, so its binding includes that, and its first barriers aren't those of the whole molecule. Whether a search finds such a form is partly chance, and can make similar precursors' binding differ by over 2 eV. The precursor's carbon has no sink in the model's main runs, so any that stays shuts the face, and limits the growth by assumption. A lack of deposition by the precursor alone, or a window's upper end, is therefore no sign that it's stable. In the other limit, if its carbon can also become graphite with no barrier, which may be too easy, the precursor alone first goes on depositing at 350 °C in rev-vdW-DF2. Only bare C atoms and chains become graphite, so any other fragments can jam the face, and delay that by over 100 K. Growth counts as self-limited at 625 to 650 °C in optB88-vdW, though it's unlimited at a lower temperature. Only thresholds tell the two apart, so it may still rise in step with the dose. At 475 °C in optB88-vdW the cycles don't settle, but swing, and their mean is given. Such swings need the model's uniform layer, and may not be real. In rev-vdW-DF2 at 200 to 400 °C a dose converts or removes nearly all of the main solid in the one layer within reach, so with a deeper reach it might go on. Near or below the simulated amounts of Cu*, DFT's layers rebuild the face or react, so their saturation is unsure, and a real face may go on reacting.", "rev-vdW-DF2": {"outcomes": {"50 to 75 °C": "no growth of CuAl2, with solid C favoured", "100 to 175 °C": "self-limited growth, off the film's composition, with solid C favoured", "200 °C": "self-limited growth, off the film's composition, with solid C favoured; a dose converts or removes nearly all of the main solid within reach, so the amounts may depend on that assumed depth", "225 to 500 °C": "self-limited growth, off the film's composition; a dose converts or removes nearly all of the main solid within reach, so the amounts may depend on that assumed depth", "525 to 625 °C": "unlimited growth, with solid C favoured; a dose converts or removes nearly all of the main solid within reach, so the amounts may depend on that assumed depth", "650 °C": "unlimited growth, off the film's composition, with solid C favoured; a dose converts or removes nearly all of the main solid within reach, so the amounts may depend on that assumed depth; the co-reactant by itself, from the clean face, goes on depositing its own metal"}, "°C": [100, 150, 200, 250, 300, 350, 400], "Cu in a cycle": [0.65, 4.0, 9.9, 18, 24, 27, 28], "Al in a cycle": [0, 0.14, 3.5, 7.9, 24, 27, 29], "Cu from the precursor alone, with no sink for its carbon": [0, 0.025, 0, 0, 0, 0, 0], "Cu from the precursor alone, if its residues can form solids, and its carbon graphite, with no barrier": [0, 0.025, 0, 0, 0, 0.17, 8.0], "C left in broken ligands by its first dose": [0, 0.53, 9.9, 20, 21, 21, 21], "at_75_°C_where_the_cycles_give_no_growth": {"left_on_each_nm2": {"CH3*": 7.1, "Cu*": 6.5}, "most_limiting_step": "CH3* → CH2* + H*, in the dose and purge of Al(CH3)3. Its barrier on the bare face is 1.35 eV. Made ten times faster both ways, it raises the growth a few cycles later from 0.08 to 0.56, the most of 9 tried that pile up no residue. Over the last 20 of 200 more cycles the mean growth is 0.56 with that haste, and 0.08 without."}}, "r²SCAN+rVV10": {"outcomes": {"50 °C": "no growth of CuAl2, with solid C favoured", "75 to 125 °C": "self-limited growth, off the film's composition, with solid C favoured", "150 to 175 °C": "self-limited growth, off the film's composition, with solid C favoured; a dose converts or removes nearly all of the main solid within reach, so the amounts may depend on that assumed depth", "200 °C": "growth, off the film's composition, with solid C favoured; a dose converts or removes nearly all of the main solid within reach, so the amounts may depend on that assumed depth; the co-reactant by itself, from the clean face, goes on depositing its own metal", "225 °C": "growth, off the film's composition; a dose converts or removes nearly all of the main solid within reach, so the amounts may depend on that assumed depth; the co-reactant by itself, from the clean face, goes on depositing its own metal", "250 °C": "unlimited growth, with solid C favoured; a dose converts or removes nearly all of the main solid within reach, so the amounts may depend on that assumed depth; the co-reactant by itself, from the clean face, goes on depositing its own metal", "275 to 600 °C": "unlimited growth, off the film's composition, with solid C favoured; a dose converts or removes nearly all of the main solid within reach, so the amounts may depend on that assumed depth; the co-reactant by itself, from the clean face, goes on depositing its own metal", "625 to 650 °C": "the cycles deposit an excess of the co-reactant's metal, off the film's composition; a dose converts or removes nearly all of the main solid within reach, so the amounts may depend on that assumed depth; the co-reactant by itself, from the clean face, goes on depositing its own metal"}, "°C": [100, 150, 200, 250, 300, 350, 400], "Cu in a cycle": [2.6, 8.2, 12, 35, 39, 37, 37], "Al in a cycle": [0, 1.3, 10, 60, 640, 3600, 13000], "Cu from the precursor alone, with no sink for its carbon": [0, 0.025, 0, 0, 0, 0, 0], "Cu from the precursor alone, if its residues can form solids, and its carbon graphite, with no barrier": [0, 0.025, 0, 0, 0, 0, 0.54], "atoms from Al(CH3)3 alone, in one dose after a long exposure of the clean face": [0, 0.35, 7.9, 96, 690, 3700, 15000], "atoms a nm² in a cycle with longer doses of Cu(P(CH3)3)Cp": {"75 °C": {"times as long": [1, 10, 100], "Cu": [0.25, 0.96, 7.0]}}, "atoms a nm² in a cycle with longer doses of Al(CH3)3": {"175 °C": {"times as long": [1, 10, 100], "Cu": [9.9, 22, 31], "Al": [5.0, 22, 170]}}, "earlier_cycles_that_did_grow_where_the_last_doesn't,_if_ten_or_more": {"50 °C": 15}, "C left in broken ligands by its first dose": [0, 0.21, 6.7, 21, 21, 21, 21], "at_50_°C_where_the_cycles_give_no_growth": {"left_on_each_nm2": {"CH3*": 8.5, "Cu*": 6.5, "H*": 4.3}, "most_limiting_step": "CH3* → CH2* + H*, in the dose and purge of Al(CH3)3. Its barrier on the bare face is 1.33 eV. Made ten times faster both ways, it raises the growth a few cycles later from 0.011 to 0.046, the most of 12 tried that pile up no residue. Over the last 20 of 200 more cycles the mean growth is 0.047 with that haste, and 0.011 without."}}, "optB88-vdW": {"outcomes": {"50 to 100 °C": "no growth of CuAl2, with solid C favoured", "125 to 300 °C": "self-limited growth, off the film's composition, with solid C favoured", "325 to 350 °C": "self-limited growth, off the film's composition, with solid C favoured; a dose converts or removes nearly all of the main solid within reach, so the amounts may depend on that assumed depth", "375 to 400 °C": "self-limited growth, off the film's composition; a dose converts or removes nearly all of the main solid within reach, so the amounts may depend on that assumed depth", "425 °C": "growth, off the film's composition; a dose converts or removes nearly all of the main solid within reach, so the amounts may depend on that assumed depth; the co-reactant by itself, from the clean face, goes on depositing its own metal", "450 °C": "self-limited growth, off the film's composition; a dose converts or removes nearly all of the main solid within reach, so the amounts may depend on that assumed depth", "475 to 500 °C": "self-limited growth; a dose converts or removes nearly all of the main solid within reach, so the amounts may depend on that assumed depth", "525 °C": "the cycles deposit an excess of the co-reactant's metal, off the film's composition; a dose converts or removes nearly all of the main solid within reach, so the amounts may depend on that assumed depth", "550 to 575 °C": "unlimited growth, off the film's composition, with solid C favoured; a dose converts or removes nearly all of the main solid within reach, so the amounts may depend on that assumed depth", "600 °C": "the cycles deposit an excess of the co-reactant's metal, off the film's composition; a dose converts or removes nearly all of the main solid within reach, so the amounts may depend on that assumed depth", "625 to 650 °C": "self-limited growth, off the film's composition; a dose converts or removes nearly all of the main solid within reach, so the amounts may depend on that assumed depth"}, "°C": [100, 150, 200, 250, 300, 350, 400], "Cu in a cycle": [0.077, 2.0, 4.7, 1.0, 4.9, 14, 20], "Al in a cycle": [0, 0, 0.15, 0, 0.32, 5.4, 12], "Cu from the precursor alone, with no sink for its carbon": [0, 0.029, 0, 0, 0, 0, 0], "Cu from the precursor alone, if its residues can form solids, and its carbon graphite, with no barrier": [0, 0.029, 0, 0, 0.019, 0.89, 16], "atoms from Al(CH3)3 alone, in one dose after a long exposure of the clean face": [0, 0, -0.03, 0, 0.015, 0.28, 2.8], "atoms a nm² in a cycle with longer doses of Al(CH3)3": {"400 °C": {"times as long": [1, 10, 100], "Cu": [20, 32, 28], "Al": [12, 50, 150]}}, "where_the_layer_swings_from_cycle_to_cycle_so_that_the_last_ones'_mean_is_given": "450 to 525 and 600 °C", "C left in broken ligands by its first dose": [0, 0.12, 4.8, 18, 21, 21, 21], "at_100_°C_where_the_cycles_give_no_growth": {"left_on_each_nm2": {"CH3*": 7.1, "Cu*": 6.5}, "most_limiting_step": "CH3* → CH2* + H*, in the dose and purge of Al(CH3)3. Its barrier on the bare face is 1.42 eV. Made ten times faster both ways, it raises the growth a few cycles later from 0.077 to 0.55, the most of 9 tried that pile up no residue. Over the last 20 of 200 more cycles the mean growth is 0.55 with that haste, and 0.077 without."}}, "RPBE": {"outcomes": {"50 to 175 °C": "no growth of CuAl2, with solid C favoured", "200 to 225 °C": "self-limited growth, off the film's composition, with solid C favoured", "250 °C": "self-limited growth, off the film's composition", "275 to 325 °C": "self-limited growth, off the film's composition; a dose converts or removes nearly all of the main solid within reach, so the amounts may depend on that assumed depth", "350 to 375 °C": "growth, off the film's composition; a dose converts or removes nearly all of the main solid within reach, so the amounts may depend on that assumed depth; the co-reactant by itself, from the clean face, goes on depositing its own metal", "400 °C": "growth; a dose converts or removes nearly all of the main solid within reach, so the amounts may depend on that assumed depth; the co-reactant by itself, from the clean face, goes on depositing its own metal", "425 to 650 °C": "the cycles deposit an excess of the co-reactant's metal, off the film's composition; a dose converts or removes nearly all of the main solid within reach, so the amounts may depend on that assumed depth; the co-reactant by itself, from the clean face, goes on depositing its own metal"}, "°C": [100, 150, 200, 250, 300, 350, 400], "Cu in a cycle": [0.013, 0.08, 0.45, 3.0, 6.9, 9.2, 10], "Al in a cycle": [-0.0081, 0, 0, 0.18, 3.1, 6.8, 22], "Cu from the precursor alone, with no sink for its carbon": [0.0072, 0.022, 0, 0.0054, 0.017, 0.03, 0], "Cu from the precursor alone, if its residues can form solids, and its carbon graphite, with no barrier": [0.0072, 0.022, 0, 0.0054, 0.018, 0.072, 0.45], "atoms from Al(CH3)3 alone, in one dose after a long exposure of the clean face": [0, 0, 0, 0, 0.29, 3.4, 28], "atoms a nm² in a cycle with longer doses of Al(CH3)3": {"325 °C": {"times as long": [1, 10, 100], "Cu": [7.7, 0.23, 0.051], "Al": [3.8, 8.5, 100]}}, "still_changing_in_the_last_cycle": "125 and 175 °C", "earlier_cycles_that_did_grow_where_the_last_doesn't,_if_ten_or_more": {"150 °C": 13, "175 °C": 34}, "C left in broken ligands by its first dose": [0.014, 0.86, 3.9, 3.6, 3.1, 2.7], "at_175_°C_where_the_cycles_give_no_growth": {"left_on_each_nm2": {"Cu*": 6.5, "cyclo[CCCHCHCH]*": 1.1, "CH3*": 0.52, "Cu(cyclo[CCHCHCHCH])*": 0.13}, "most_limiting_step": "CH3* → CH2* + H*, in the dose and purge of Al(CH3)3. Its barrier on the bare face is 1.47 eV. Made ten times faster both ways, it raises the growth a few cycles later from 0.095 to 0.36, the most of 15 tried that pile up no residue. Over the last 20 of 200 more cycles the mean growth is 0.65 with that haste, and 0.089 without."}}, "rev-vdW-DF2, if every adsorbate crowds every other": {"50 to 125 °C": "no growth of CuAl2, with solid C favoured", "150 to 175 °C": "self-limited growth, off the film's composition, with solid C favoured", "200 to 350 °C": "no growth of CuAl2, with solid C favoured", "375 to 400 °C": "growth, off the film's composition, with solid C favoured; a dose converts or removes nearly all of the main solid within reach, so the amounts may depend on that assumed depth; the deposit rises steeply with a longer dose of Al(CH3)3, to several layers", "425 to 500 °C": "growth, with solid C favoured; a dose converts or removes nearly all of the main solid within reach, so the amounts may depend on that assumed depth; the deposit rises steeply with a longer dose of Al(CH3)3, to several layers", "525 °C": "the cycles deposit an excess of the co-reactant's metal, off the film's composition, with solid C favoured; a dose converts or removes nearly all of the main solid within reach, so the amounts may depend on that assumed depth", "550 to 575 °C": "unlimited growth, off the film's composition, with solid C favoured; a dose converts or removes nearly all of the main solid within reach, so the amounts may depend on that assumed depth", "600 °C": "the cycles deposit an excess of the co-reactant's metal, off the film's composition; a dose converts or removes nearly all of the main solid within reach, so the amounts may depend on that assumed depth", "625 to 650 °C": "self-limited growth, off the film's composition; a dose converts or removes nearly all of the main solid within reach, so the amounts may depend on that assumed depth"}}, "one_simulated_cycle": {"about": "Cycle 21 of rev-vdW-DF2's simulation at 250 °C, on each nm². Only the largest amounts are given.", "doses": [{"dose": "Cu(P(CH3)3)Cp", "gases_given_off_less_taken_up": {"Cu(P(CH3)3)Cp(g)": -18, "P(CH3)3(g)": 18, "CpH(g)": 8.0, "AlCp(g)": 5.4, "C2H2(g)": 0.012}, "left_after_its_purge": {"Cu*": 6.5, "cyclo[CCCHCHCH]*": 4.0}, "change_in_solids": {"Cu(s)": 25, "Cu9Al4(s)": -1.1, "CuAl(s)": -0.1}}, {"dose": "Al(CH3)3", "gases_given_off_less_taken_up": {"Al(CH3)3(g)": -58, "C2H4(g)": 41, "AlH(CH3)2(g)": 41, "H2(g)": 18, "Al(CH3)2Cp(g)": 4.1, "CH3(g)": 0.53, "C2H2(g)": 0.14}, "left_after_its_purge": {"Cu*": 3.8, "Al*": 0.73, "C2H2*": 0.15, "C*": 0.072, "cyclo[CCCHCHCH]*": 0.066}, "change_in_solids": {"Cu(s)": -25, "Cu9Al4(s)": 3.0, "CuAl(s)": 0.28}}, {"dose": "H2", "gases_given_off_less_taken_up": {"H2(g)": -0.27, "C2H4(g)": 0.096, "CpH(g)": 0.088, "Al(CH3)3(g)": 0.015, "C2H2(g)": 0.0096}, "left_after_its_purge": {"Cu*": 3.8, "Al*": 0.72}, "change_in_solids": {}}]}, "simulated_window_up_to_400_°C": {"rev-vdW-DF2": "none", "r²SCAN+rVV10": "none", "optB88-vdW": "none", "RPBE": "none", "agreement": "No functional has one.", "rev-vdW-DF2, if every adsorbate crowds every other": "none", "self-limited growth, without the window's other conditions": {"rev-vdW-DF2": "100 to 400 °C", "r²SCAN+rVV10": "75 to 175 °C", "optB88-vdW": "125 to 400 °C", "RPBE": "200 to 325 °C"}}}